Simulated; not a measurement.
{"film": "amorphous In–Ga–Zn oxide (In:Ga:Zn = 1:1:4)", "defect": "one added H", "series": "Added H atoms in amorphous In–Ga–Zn oxide (In:Ga:Zn = 1:1:4), from site to site", "method": "Plane-wave PAW DFT in our DFT code, at the one k-point (¼, ¼, ¼) and at the film's own fixed lattice. r²SCAN found the structures, with the middle of a smooth cutoff at 330 eV in the searches and then at 540 eV. HSE06, DD-PBE0 and HISS are single points at those structures, at 510 eV. DD-PBE0 has 1/ε∞ = 0.272 of exact exchange, by the film's calculated ε∞, and HISS is a double range-separated hybrid. An even number of electrons was relaxed without spin, and then tested for a lower magnetic state in r²SCAN, but in the hybrids only at saddles with a narrow gap. \"HSE06, relaxed\" is no single point, but has each structure converged again in HSE06. At each charge DFT relaxed starting structures about the site, and for a full shell that stayed there a learned potential proposed more. The lowest form at the site was taken, which needn't be the lowest in the cell. Where hops were searched, it then settled, step by step, into any lower minimum that it reaches with its electrons kept, either over less than 0.2 eV or, if that minimum is no hop away, by a way no higher than its lowest hop. Values are for the settled form unless they say otherwise. H was searched throughout one sphere, of radius 3.5 Å about an O, so its forms lie at different places. At +1 it's a hydroxyl. At −1 it was searched as H⁻ on metal, and separately as a hydroxyl beside two electrons that metals trap within 4.2 Å of the H, and a level takes the lower of those in each method unless it says otherwise. That second search mostly began by drawing two metals together as the O between them made way. It had no learned potential, hops or settling, so how fast its form arises is unknown, and charge 0 wasn't started from it. A formation energy has the Fermi level at the conduction edge, counts O from ½O₂ and H from ½H₂ at rest, and has Kumagai and Oba's correction for a charge's images. A level (q/q′) is the Fermi level at which those charges tie. Levels are counted from the same method's conduction edge in the perfect cell, with its atoms at rest, so a negative one is in the gap and a positive one in the band. That edge is at Γ, from a 2×2×2 mesh. Electrons that spread over more than a quarter of the atoms are the band's, and give no value. Atoms' shares and charges, lengths and harmonic wavenumbers are r²SCAN's. A free energy adds the ideal gas and three modes for each atom that comes or goes, and no other change in the film's vibrations or edges. To see whether the glass itself had relaxed, each full shell's form was undone, with any missing O put back in the best of up to 25 holes. A form one hop away wasn't, and may include such a gain. It's the end of one of the lowest few hops, and others may end lower. In, Ga and Zn count as bonded to O within 2.65, 2.35 and 2.5 Å, and to H within 2.45, 2.2 and 2.25. A bond to O is broken or made if it passes that by 0.15 Å on both sides. Coordinates are in Å from the O, the vacant site, the H or the middle of two H.", "film's_making": "The film is modelled by 6 cubic, periodic and stoichiometric cells of 156 atoms, with no surface and no hydrogen of their own. A learned potential cooled each from a melt, at 10 K/ps from 1,900 to 700 K, at no pressure. 2 more of this film's cells were dropped for beginning to crystallise. r²SCAN relaxed the cells to zero pressure, though a cube keeps a shear stress of about 1 GPa, and aged them: it put a vacancy (neutral, and +2) or a proton at each O, or a hydride beside each metal atom, relaxed, undid that and relaxed again, and kept any form that was over 0.04 eV lower with no O–O or metal–metal bond. A wider search can still find lower ones. A sputtered or ALD film isn't made so, and its structure may differ.", "known_errors": "At 34 sites r²SCAN's search was repeated with twice the effort and another seed. Of their 60 forms, 49 kept their energy within 0.05 eV. Seven came out lower, by up to 0.4 eV (about 30% of r²SCAN's gap), and four higher, by up to 0.75. Forms in five compositions were relaxed again in cells eight times as large, in r²SCAN at the lower cutoff and with no new search. Some bare vacancies then gave their electrons to the band, and fell by 0.4 to 1.5 eV (30% of r²SCAN's gap or more), so the small cell can hold forms that a film wouldn't. They were all three neutral ones whose filled level lay within 0.3 eV of the conduction edge, three of 13 from there to 0.7, and seven of nine at +1 within 0.6, but none of 13 deeper forms. With electrons kept at the defect, 39 levels moved by 0.05 eV (root mean square; 4% of that gap), and 81 formation energies by 0.06, but 20 others, in which more than five atoms move over 0.5 Å, by 0.18 (15%). At the same structures, 16 r²SCAN levels differed in VASP by 0.04 eV, and 40 formation energies by 0.07 (root mean squares; 3 and 5% of the gap). From each method's conduction edge, 29 levels lay on average 0.57 eV higher in r²SCAN than in the RPA with G₀W₀'s edge, and 0.40 higher in HSE06 (19 and 14% of G₀W₀'s gap). DD-PBE0's and HISS's differed from the RPA's by 2 and 5% of it (root mean squares), though their gaps are 17% wider. Those tests were made before the hydroxyl was searched at −1. With about twice the starts its energy stayed within 0.05 eV at 17 of 24 sites, fell at six, by up to 0.3 eV (about 25% of r²SCAN's gap), and rose at one, by 0.4. A site then also starts from the whole cell's other minima, which lowered about one in eight, by a median of 0.3 eV and up to 1.2. Others may be missed by as much. In cells eight times as large, 20 forms with two electrons trapped beside one H were relaxed again too. Five of the nine whose filled level lay over r²SCAN's conduction edge or within 0.3 eV of it gave them to the band, but none of 11 deeper ones. With their electrons kept, their levels moved by 0.05 eV (root mean square; 3% of r²SCAN's gap). With the hydroxyl, 13 r²SCAN levels differed in VASP by 0.02 eV (2% of the gap), and 11 lay on average 0.57 eV over the RPA's, HSE06's 0.36 over, DD-PBE0's 0.04 under and HISS's 0.06 over (19, 12, 1 and 2% of G₀W₀'s gap). The correction for images puts its whole charge at the H, which by a model of two point charges lowers its level by about 0.02 eV.", "lab_check": "We found no measured thermodynamic level or formation energy of this defect in an amorphous film, so those and their trends with composition are unchecked. r²SCAN and HSE06 make H a shallow donor in crystalline ZnO, In₂O₃ and β-Ga₂O₃, as H or muonium is observed to be, while DD-PBE0 and HISS put its (+1/−1) level 0.3 eV under β-Ga₂O₃'s conduction edge. In dense amorphous InGaZnO₄ each method makes the lowest H⁺ stabler than the lowest H⁻ up to the conduction edge, in all eight cells, and in HSE06 no neutral atom was stable at any of 58 sites, as measured carriers and muons imply. A hydroxyl beside two trapped electrons, which was searched after that check, is stabler than the cell's lowest H⁺ at the edge in one of them in DD-PBE0 and HISS, and in none in r²SCAN or HSE06. With no bar set, H⁻'s filled level there (at the 50 or so sites where it stood out from the valence band) was on average 27% shallower in HSE06 than a measured state that grows with H but may be OH's, and 3 to 6% deeper in HISS and DD-PBE0. Five of hydrogen's harmonic wavenumbers in crystalline ZnO and In₂O₃ were 5.3% from measured ones in r²SCAN (root mean square, with the stretches' anharmonicity taken out), which just misses our bar of 5%. HSE06's gap of amorphous InGaZnO₄ is 21% under measured ones, and DD-PBE0's and HISS's are 8 to 9% over.", "cell": {"atoms": "In12 Ga12 Zn48 O84", "side_Å": 12.49, "film's_density_g/cm³": 5.7}, "site": "cell 1, site 80, an O that was chosen at random, apart from its cell's others", "cell's_gap_eV": {"r²SCAN": 1.2, "HSE06": 2.38, "DD-PBE0": 3.29, "HISS": 3.28, "HSE06, relaxed": 2.43}, "calculated_static_permittivity_in_the_correction": 12.2, "charges": [{"charge": "+1", "starting_structures": "53, of which 16 went to another place or bonding", "hydrogen_is": "a hydroxyl", "hydrogen": [{"nearest_O_Å": 0.968, "next_O_Å": 2.75, "between_those_O_Å": 3.65, "nearest_O's_metals": "Ga at 1.94 Å (5 O), Zn at 2.03 Å (4 O)", "Bader_charge_e": 0.57}], "from_the_chosen_site_Å": 3.18, "film's_change": {"furthest_move": "O by 0.79 Å", "move_over_0.5_Å": "2 O", "bonds_broken": "1 In–O and 1 Zn–O", "bonds_made": "1 Ga–O"}, "atoms_within_3.5_Å_xyz": "H 0.00 0.00 0.00; O -0.59 0.14 0.75; Ga -2.46 -0.07 0.26; Zn 0.11 1.70 1.84; Zn -0.50 -0.44 -2.49; Zn -0.39 -2.29 1.36; O 2.27 0.47 -1.48; O 1.61 -1.96 1.09; O 1.89 0.81 1.90; In 2.80 -0.40 0.21; O -2.32 -0.53 -1.59; O 0.78 -1.75 -2.16; O -0.18 1.48 -2.55; O -2.27 -1.99 0.54; Zn 1.57 2.16 -1.83; Zn -1.81 2.16 -1.69; O -2.85 1.71 -0.12", "H's_wavenumbers_cm⁻¹": [3696, 879, 515], "formation_energy_eV": {"r²SCAN": -0.59, "HSE06": -0.32, "DD-PBE0": 0.06, "HISS": 0.07, "HSE06, relaxed": -0.3}, "of_which_the_images'_correction_in_r²SCAN_eV": 0.09, "to_add_for_a_free_energy_eV": {"for its H, against 0.05 bar of H₂": {"100 °C": 0.43}}}, {"charge": "0", "searched_without": "any start from the hydroxyl beside trapped electrons, which with one electron may be a form too, and the lowest", "starting_structures": "2, of which 1 trapped their charge elsewhere in the film and 1 gave electrons to the conduction band", "no_form": "r²SCAN found none here, and the hybrids weren't tried."}, {"charge": "−1", "searched_as": "H⁻ on metal", "starting_structures": "45, of which 13 went to another place or bonding and 1 gave electrons to the conduction band", "hydrogen_is": "H on metal", "hydrogen": [{"nearest_O_Å": 2.545, "its_metals": "Ga at 1.59 Å (3 O), In at 2.21 Å (5 O)", "Bader_charge_e": -0.45}], "from_the_chosen_site_Å": 2.44, "film's_change": {"furthest_move": "O by 1.15 Å", "move_over_0.5_Å": "4 O and 1 Zn", "bonds_broken": "1 Ga–O and 3 Zn–O", "bonds_made": "1 In–O and 3 Zn–O"}, "atoms_within_3.5_Å_xyz": "H 0.00 0.00 0.00; Ga -1.45 -0.58 -0.29; In 1.46 0.38 1.61; Zn -0.73 2.35 -0.04; O -0.36 0.01 2.52; O -0.85 -2.00 -1.37; O -2.24 1.14 -0.66; O 1.03 2.37 0.87; O 2.79 -0.32 0.13; O 0.56 2.26 -1.85; O -2.70 -1.32 0.83; O 1.62 -1.92 1.91; In -0.49 -2.09 2.64; Ga 0.69 1.09 -3.21", "H's_wavenumbers_cm⁻¹": [1802, 758, 675], "formation_energy_eV": {"r²SCAN": 0.98, "HSE06": 0.86, "DD-PBE0": 0.46, "HISS": 0.44, "HSE06, relaxed": 0.83}, "of_which_the_images'_correction_in_r²SCAN_eV": 0.08, "to_add_for_a_free_energy_eV": {"for its H, against 0.05 bar of H₂": {"100 °C": 0.32}}}, {"charge": "−1", "searched_as": "a hydroxyl beside two trapped electrons", "starting_structures": "99, of which 45 gave electrons to the conduction band, 3 went to another place or bonding and 2 trapped their charge elsewhere in the film", "hydrogen_is": "a hydroxyl", "hydrogen": [{"nearest_O_Å": 0.968, "next_O_Å": 2.62, "between_those_O_Å": 2.87, "nearest_O's_metals": "Zn at 2.06 Å (3 O), In at 2.27 Å (6 O), In at 2.34 Å (6 O)", "Bader_charge_e": 0.55}], "trapped_electrons": {"of_the_highest_filled_level": "Ga with 3 O has 21% (and gains 0.74 e), Zn with 3 O has 18% (and gains 0.40 e)", "closest_of_those_metals": "Ga–Zn at 2.35 Å, against 3.27 in the perfect film"}, "from_the_chosen_site_Å": 2.85, "film's_change": {"furthest_move": "O by 1.22 Å", "move_over_0.5_Å": "2 O, 2 Zn and 1 In", "bonds_broken": "1 In–O, 1 Ga–O and 2 Zn–O", "bonds_made": "2 In–O and 1 Zn–O"}, "atoms_within_3.5_Å_xyz": "H 0.00 0.00 0.00; O -0.38 -0.53 -0.72; Zn -1.87 0.82 -1.16; O 2.49 -0.53 -0.61; In 1.19 -0.25 -2.34; Ga 2.42 -0.17 1.26; O 2.03 1.66 0.91; In -1.66 -2.23 0.24; Ga -2.01 1.69 1.02; O -0.96 -1.83 2.31; O 1.29 0.17 2.98; O 1.64 1.82 -2.15; Zn 2.03 -2.57 -0.47; O 0.12 -3.31 -0.09; O -0.91 1.90 2.58", "H's_wavenumbers_cm⁻¹": [3690, 845, 720], "trapped_electrons'_Kohn–Sham_level_eV": {"r²SCAN": -0.26, "HSE06": -0.9, "DD-PBE0": -1.72, "HISS": -1.44, "HSE06, relaxed": -0.96}, "formation_energy_eV": {"r²SCAN": 0.73, "HSE06": 0.63, "DD-PBE0": 0.25, "HISS": 0.37, "HSE06, relaxed": 0.6}, "of_which_the_images'_correction_in_r²SCAN_eV": 0.09, "relaxed_at_+1,_in_r²SCAN_at_the_lower_cutoff": {"over_the_form_given_at_+1_eV": 0.27, "film's_furthest_atom_from_its_first_place_Å": 0.33}}], "level_(+1/−1)_from_the_conduction_edge_eV": {"r²SCAN": 0.66, "HSE06": 0.48, "DD-PBE0": 0.1, "HISS": 0.15, "HSE06, relaxed": 0.45}, "that_level_with_each_form_at_−1_eV": {"searched as H⁻ on metal": {"r²SCAN": 0.78, "HSE06": 0.59, "DD-PBE0": 0.2, "HISS": 0.18, "HSE06, relaxed": 0.57}, "searched as a hydroxyl beside two trapped electrons": {"r²SCAN": 0.66, "HSE06": 0.48, "DD-PBE0": 0.1, "HISS": 0.15, "HSE06, relaxed": 0.45}}, "stable_charge_at_the_conduction_edge,_before_any_hop": {"r²SCAN": "+1", "HSE06": "+1", "DD-PBE0": "+1", "HISS": "+1", "HSE06, relaxed": "+1"}, "those_methods_agree_on_it": true, "notes": ["In the first form at −1, the film doesn't go back once the defect is undone, but in r²SCAN stays 0.15 eV over where it began.", "In the second form at −1, in r²SCAN, the highest filled level lies over the conduction edge or within 0.3 eV of it, so in a larger cell the band may take its electrons."], "note_on_the_runs": "A run of rough relaxations has up to four, with the time of all and the steps of the longest.", "run_times": ["rough r²SCAN relaxations of a search, in our DFT code, 32 runs (156 to 157 atoms): 39 to 484 s each on 8 vCPUs (AMD EPYC, Intel Xeon).", "relaxations with a learned potential, and not DFT, 2 runs (157 atoms): 6 s each on one shared H100.", "r²SCAN relaxation and single point, in our DFT code, 5 runs (156 to 157 atoms): 171 to 399 s each on 8 vCPUs (AMD EPYC, Intel Xeon).", "single points in HSE06, DD-PBE0, HISS, with the search for lower states, in our DFT code, 3 runs (156 to 157 atoms): 35 to 51 s each on one H200.", "HSE06 relaxation and single point, in our DFT code, 3 runs (156 to 157 atoms): 19 to 20 s each on one H200.", "r²SCAN force constants by finite differences, in our DFT code, 3 runs (157 atoms): 189 to 561 s each on 8 vCPUs (AMD EPYC, Intel Xeon).", "the molecule H₂ in each method, in our DFT code (2 atoms): 51 s on one H200.", "rough r²SCAN relaxations of a search, in our DFT code, 27 runs (156 to 157 atoms): 287 to 1,880 s each on 4 vCPUs (AMD EPYC, Intel Xeon).", "single points in HSE06, DD-PBE0, HISS, with the search for lower states, in our DFT code (157 atoms): 65 s on one H100.", "HSE06 relaxation and single point, in our DFT code (157 atoms): 23 s on one H100.", "rough r²SCAN relaxations of a search, in our DFT code (156 atoms): 11 s on one H200.", "r²SCAN relaxation and single point, in our DFT code (156 atoms): 15 s on one H200.", "single points in r²SCAN, HSE06, DD-PBE0, HISS, with the search for lower states, in our DFT code (156 atoms): 98 s on one H200.", "single points in HSE06, with the search for lower states, in our DFT code (156 atoms): 32 s on one H200."]}